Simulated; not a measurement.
{"formula": "AgS2", "space_group": "C2/m", "property": "relaxed structure and formation energy", "method": {"name": "r²SCAN+rVV10", "program": "dft", "known_error": "On layered crystals in our tests, it missed measured formation enthalpies by 0.08 eV per atom and volumes by 1.9% on average. Its competing phases and elements may have used any of our builds. Put on one zero, their energies agreed within 0.13 meV per atom in nine of ten, but about one magnetic run in fifty ended in another state."}, "notes": ["The hull is built from a list of measured and predicted phases of these elements, in the same method. Most of those were relaxed by a learned potential and then loosely by DFT, which in a few left the potential's cell as it was.", "In our tests the cohesive energies of 22 transition metals missed by 0.4 eV per atom on average, and a compound carries its elements' errors in proportion.", "A label such as S1 counts that element's sites, in the structure's order.", "The formation energy is relative to fcc Ag and orthorhombic S₈.", "r²SCAN+rVV10 puts Cu's and Ag's filled d levels too high, so such a compound's gap is typically 0.6 to 1.1 eV too narrow, and can close."], "caution": "Some of these results are doubtful; see the notes after them.", "structure": {"cell": {"a": 10.603, "b": 3.672, "c": 7.684, "beta": 123}, "sites": [["Ag", "4i", 0.1318, 0, 0.494], ["S", "4i", 0.2974, 0, 0.2375], ["S", "4i", 0.4849, 0, 0.2282]], "relaxed_in": "r²SCAN+rVV10", "before_relaxation": {"source": "a calculated one from the Alexandria database", "space_group": "C2/m", "cell": {"a": 11.022, "b": 3.724, "c": 8.233, "beta": 122.64}, "sites": [["Ag", "4i", 0.1304, 0, 0.4972], ["S", "4i", 0.3067, 0, 0.2538], ["S", "4i", 0.4894, 0, 0.2497]]}}, "values": {"formation_energy_eV_per_atom": -0.002, "energy_above_hull_meV_per_atom": 91, "cohesive_energy_eV_per_atom": 3.11, "band_gap_eV": 0.11, "gap_is_direct": false, "least_direct_gap_eV": 0.76, "density_g_per_cm3": 4.55, "volume_Å3_per_atom": 20.91, "magnetic_order": "none", "dimensions_of_bonding": 2, "is_polar": false, "nearest_neighbours_Å": {"S–S": 2.03, "Ag–S": 2.55}, "neighbours": {"Ag": "5 S (4 at 2.55 and 1 at 3.28 Å) and 3 Ag (1 at 2.84 and 2 at 3.07 Å) [5 more S at 3.41 to 3.51 Å]", "S1": "1 S at 2.03 Å and 3 Ag (2 at 2.55 and 1 at 3.28 Å)", "S2": "1 S at 2.03 Å and 2 Ag at 2.55 Å"}, "lowest_mixture_of_other_formulas": [{"formula": "Ag2S", "space_group": "P2_1/c", "share_of_atoms": 0.5, "formation_energy_eV_per_atom": -0.107, "structure_is_from": "the Materials Project"}, {"formula": "S", "share_of_atoms": 0.5}], "energy_above_that_mixture_meV_per_atom": 52}, "notes_on_the_results": {"notes": ["DFT reaches this structure both by itself and after a learned potential has taken the relaxation's first steps. No distortion of lower symmetry was looked for, except any that an order of spins or orbitals brings, so the crystal may be unstable against one.", "With a gap as narrow as this crystal's, r²SCAN+rVV10 can put the wrong valley lowest, as it does in Ge.", "Through its 5 S, Ag shares edges with 4 Ag.", "The strongest bonds, judged by their lengths, form layers, and the shortest contact between those is S–S at 3.67 Å.", "The crystal lies 91 meV per atom above another structure of this formula, one built by analogy in space group Pa-3. That structure has a formation energy of −0.093 eV per atom and 19.5 Å³ per atom, and is listed with 12 atoms in its primitive cell. On its own mesh of k-points, that structure's gap is zero in r²SCAN+rVV10.", "No moments survive from a start with parallel spins.", "The band gap is indirect, from a point near k = (0.41, 0, −0.31) to a point near k = (1, 0.28, 0). The least direct gap lies at a point near k = (1, 0.26, 0). Here k is in the reciprocal axes of the conventional cell."]}, "run_times": {"relaxation_and_ground_state": ["The learned potential PET-MAD, first guess at the structure, which DFT may not use (6 atoms): 13 s on 4 vCPUs (AMD EPYC).", "r²SCAN+rVV10 single point, 6 runs (6 atoms): from 8 s (72 k-points, spin-polarised) to 33 s (360 k-points) on 4 vCPUs, summing to 99 s.", "r²SCAN+rVV10 relaxation, 2 runs (6 atoms, 300 k-points): 10 s (2 steps) and 17 s (9 steps) on 16 vCPUs (Intel Xeon).", "r²SCAN+rVV10 relaxation, 2 runs (6 atoms, 72 k-points, 5 steps): 8 to 11 s each on 4 vCPUs (Intel Xeon).", "r²SCAN+rVV10 single point with band energies (6 atoms, 200 k-points, bands at 272 k-points): 7 s on 16 vCPUs (Intel Xeon).", "r²SCAN+rVV10 single point with band energies, 3 runs (6 atoms, 200 k-points): from 9 s (bands at 20 k-points) to 13 s (bands at 34 k-points) on 4 vCPUs (Intel Xeon), summing to 31 s.", "Together these used 20 vCPU-minutes."]}}